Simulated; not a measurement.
{"formula": "C5H12N2O", "space_group": "P2_1/c", "property": "Bader charges", "method": {"name": "r²SCAN+rVV10, with Bader's analysis of the density", "program": "our DFT code", "known_error": "In our tests on over 100 crystals, our DFT code's and VASP's mean charges of an element differed by 0.01 e in the median, and by about 0.3 e at most, in perchlorates, where our DFT code's match a calculation with all the electrons."}, "notes": ["Sites are numbered by element in the order of the structure's list, and are given only where an element's atoms differ by 0.05 e or more.", "A Bader charge is not an oxidation state: in a salt it's usually smaller, and in an alloy it also counts how the atoms share the space.", "Our own script averages the atoms' charges, and gives any maximum of the density on a bond between two like atoms of a non-metal or metalloid to those atoms.", "The remaining notes are on the crystal's structure and ground state.", "In a crystal of molecules, the gap in r²SCAN+rVV10 was typically 35 to 45% narrower than by G₀W₀ in our tests."], "caution": "The crystal's structure or ground state is in some doubt; see the notes after the results.", "values": {"mean_charges_e": {"C": 0.49, "H": 0.12, "O": -1.31, "N": -1.32}, "charges_of_unlike_sites_e": {"C1": 0.4, "C2": 0.04, "C3": 2.01, "C4": 0.03, "C5": -0.01, "H1": 0.03, "H2": -0.01, "H3": 0.0, "H4": 0.01, "H5": 0.0, "H6": 0.49, "H7": -0.01, "H8": -0.01, "H9": 0.02, "H10": 0.48, "H11": 0.0, "H12": 0.49}, "mean_basin_volumes_Å3": {"C": 7.5, "H": 6.0, "O": 17.1, "N": 14.9}}, "structure": {"cell": {"a": 4.576, "b": 5.394, "c": 25.384, "beta": 94.75}, "sites": [["C", "4e", 0.1208, 0.2348, 0.1333], ["C", "4e", 0.1428, 0.6256, 0.5714], ["C", "4e", 0.1539, 0.5808, 0.1952], ["C", "4e", 0.3196, 0.0661, 0.1045], ["C", "4e", 0.3364, 0.7026, 0.0419], ["H", "4e", -0.0104, 0.1233, 0.1588], ["H", "4e", -0.0139, 0.5301, 0.5433], ["H", "4e", 0.0343, 0.6715, 0.8955], ["H", "4e", 0.0109, 0.7337, 0.5972], ["H", "4e", 0.2094, 0.5594, 0.0199], ["H", "4e", 0.2309, 0.6396, 0.7486], ["H", "4e", 0.4513, 0.1769, 0.0791], ["H", "4e", 0.4587, 0.695, 0.5138], ["H", "4e", 0.4731, 0.5283, 0.6333], ["H", "4e", 0.5098, 0.0761, 0.6652], ["H", "4e", 0.4969, 0.6097, 0.0695], ["H", "4e", 0.4551, 0.2404, 0.278], ["O", "4e", 0.1203, 0.0785, 0.3034], ["N", "4e", 0.2879, 0.0824, 0.6649], ["N", "4e", 0.3243, 0.7439, 0.2235]], "relaxed_in": "r²SCAN+rVV10", "starting_structure": "a measured one from the Crystallography Open Database"}, "ground_state": {"method": "r²SCAN+rVV10", "program": "our DFT code", "energy_above_hull_meV_per_atom": 52, "magnetic_order": "none"}, "notes_on_the_results": {"notes": ["The remaining notes are on the crystal's structure and ground state.", "Its volume ends 9% smaller than in the measured structure from which it began. The calculation leaves out thermal and zero-point expansion.", "Learned potentials relaxed some other structures of this formula and put them higher, and DFT didn't calculate them, so one may still be lower."]}, "run_times": {"this_property": ["Our DFT code, r²SCAN+rVV10 single point with Bader charges (80 atoms, 70 k-points): 33 s on 16 vCPUs (Intel Xeon)."]}}